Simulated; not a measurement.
{"series": "Core levels of the products of the adsorption of SiH2Cl2 on metals with adsorbed O", "what_changes": "the metal, with its usual cover of O", "about": "These values are gathered from the members' own records, and the series may have further members that aren't given here. A pair of members is compared in the methods that have both. The methods disagree on it if two put it in opposite orders, each by more than any stated margin, and it's otherwise too close to tell if one is within that margin. Signs are counted likewise. A percentage is null where the mean size is within the margin. Agreement between methods doesn't show that they're right.", "quantities": [{"quantity": "Si 2p3/2 binding energy from the Fermi level, in eV", "methods_and_checks": ["Plane-wave PAW DFT in VASP 6.6.1, as the difference of total energies with and without a core hole, corrected on a surface for the hole's periodic images. Each functional takes the same structure, which r²SCAN+rVV10 in our DFT code relaxed, mostly from a learned potential's proposal. Each element's binding energies are tied to one measured line, so the functionals' agreement on their size shows little, and it's their changes between members that test them. The runs have a frozen core, and on our test molecules r²SCAN's 2p shifts of Al, Si, P and S were on average 6 to 7% larger than all-electron PySCF's, by up to 0.6 eV, and some metals' were off by as large a share or more. A small shift whose initial- and final-state parts nearly cancel can be off by a larger one. A member with unlike atoms of an element gives the sort that its note names. Unless the quantity names an element, that atom can be of another element from one member to the next, as the one that binds comes first. Outside metals each face has its own zero, its vacuum level, so a change of binding energy between faces includes that of their potentials, and spectra wouldn't show it as it stands. Members can differ in their site and coverage, and their own records have the known errors."], "members": [{"member": "Mo(110), with half a layer of O in threefold hollows (2×1)", "note": "2p3/2 of Si in ClH2Si, bonded to 2 H and Cl, and to O of the surface; its sort is unchecked against measurements", "r²SCAN": 102.2, "RPBE": 102.12, "PBEsol": 102.03}, {"member": "Ru(0001), with a quarter layer of O in hcp hollows (2×2)", "note": "2p3/2 of Si in ClHSi, bonded to H and Cl, and to O and Ru of the surface; its sort is unchecked against measurements", "r²SCAN": 100.43, "RPBE": 100.43, "PBEsol": 100.46}, {"member": "Ir(111), with a quarter layer of O in fcc hollows (2×2)", "note": "2p3/2 of Si in ClHSi, bonded to H and Cl, and to O and Ir of the surface; its sort is unchecked against measurements", "r²SCAN": 100.38, "RPBE": 100.41, "PBEsol": 100.4}], "agreement": {"margin": 0.1, "all methods": {"on_each_member's_sign": {"agree": 3, "disagree": 0}, "on_each_pair's_order": {"agree": 2, "disagree": 0, "too_close_to_tell": 1}}, "RPBE against r²SCAN": {"on_each_member's_sign": {"agree": 3, "disagree": 0}, "on_each_pair's_order": {"agree": 2, "disagree": 0, "too_close_to_tell": 1}, "mean_difference": -0.0167, "mean_absolute_difference_as_percent_of_the_mean_size": 0.0, "mean_absolute_difference_in_changes_between_members_as_percent_of_their_mean_size": 6.0}, "PBEsol against r²SCAN": {"on_each_member's_sign": {"agree": 3, "disagree": 0}, "on_each_pair's_order": {"agree": 2, "disagree": 0, "too_close_to_tell": 1}, "mean_difference": -0.04, "mean_absolute_difference_as_percent_of_the_mean_size": 0.1, "mean_absolute_difference_in_changes_between_members_as_percent_of_their_mean_size": 11.0}}}, {"quantity": "shift from free SiH2Cl2's Si bonded to 2 H and 2 Cl, in eV", "methods_and_checks": ["Plane-wave PAW DFT in VASP 6.6.1, as the difference of total energies with and without a core hole, corrected on a surface for the hole's periodic images. Each functional takes the same structure, which r²SCAN+rVV10 in our DFT code relaxed, mostly from a learned potential's proposal. Each element's binding energies are tied to one measured line, so the functionals' agreement on their size shows little, and it's their changes between members that test them. The runs have a frozen core, and on our test molecules r²SCAN's 2p shifts of Al, Si, P and S were on average 6 to 7% larger than all-electron PySCF's, by up to 0.6 eV, and some metals' were off by as large a share or more. A small shift whose initial- and final-state parts nearly cancel can be off by a larger one. A member with unlike atoms of an element gives the sort that its note names. Unless the quantity names an element, that atom can be of another element from one member to the next, as the one that binds comes first. Outside metals each face has its own zero, its vacuum level, so a change of binding energy between faces includes that of their potentials, and spectra wouldn't show it as it stands. Members can differ in their site and coverage, and their own records have the known errors."], "members": [{"member": "Mo(110), with half a layer of O in threefold hollows (2×1)", "note": "2p3/2 of Si in ClH2Si, bonded to 2 H and Cl, and to O of the surface; counted from free SiH2Cl2's Si bonded to 2 H and 2 Cl; its sort is unchecked against measurements", "r²SCAN": -1.55, "RPBE": -1.67, "PBEsol": -1.56}, {"member": "Ru(0001), with a quarter layer of O in hcp hollows (2×2)", "note": "2p3/2 of Si in ClHSi, bonded to H and Cl, and to O and Ru of the surface; counted from free SiH2Cl2's Si bonded to 2 H and 2 Cl; its sort is unchecked against measurements", "r²SCAN": -3.21, "RPBE": -3.24, "PBEsol": -2.98}, {"member": "Ir(111), with a quarter layer of O in fcc hollows (2×2)", "note": "2p3/2 of Si in ClHSi, bonded to H and Cl, and to O and Ir of the surface; counted from free SiH2Cl2's Si bonded to 2 H and 2 Cl; its sort is unchecked against measurements", "r²SCAN": -2.76, "RPBE": -2.81, "PBEsol": -2.6}], "agreement": {"margin": 0.1, "all methods": {"on_each_member's_sign": {"agree": 3, "disagree": 0}, "on_each_pair's_order": {"agree": 3, "disagree": 0}}, "RPBE against r²SCAN": {"on_each_member's_sign": {"agree": 3, "disagree": 0}, "on_each_pair's_order": {"agree": 3, "disagree": 0}, "mean_difference": -0.0667, "mean_absolute_difference_as_percent_of_the_mean_size": 2.7, "mean_absolute_difference_in_changes_between_members_as_percent_of_their_mean_size": 5.4}, "PBEsol against r²SCAN": {"on_each_member's_sign": {"agree": 3, "disagree": 0}, "on_each_pair's_order": {"agree": 3, "disagree": 0}, "mean_difference": 0.127, "mean_absolute_difference_as_percent_of_the_mean_size": 5.3, "mean_absolute_difference_in_changes_between_members_as_percent_of_their_mean_size": 14.5}}}, {"quantity": "Cl 2p3/2 binding energy from the Fermi level, in eV", "methods_and_checks": ["Plane-wave PAW DFT in VASP 6.6.1, as the difference of total energies with and without a core hole, corrected on a surface for the hole's periodic images. Each functional takes the same structure, which r²SCAN+rVV10 in our DFT code relaxed, mostly from a learned potential's proposal. Each element's binding energies are tied to one measured line, so the functionals' agreement on their size shows little, and it's their changes between members that test them. The runs have a frozen core, and on our test molecules r²SCAN's 2p shifts of Al, Si, P and S were on average 6 to 7% larger than all-electron PySCF's, by up to 0.6 eV, and some metals' were off by as large a share or more. A small shift whose initial- and final-state parts nearly cancel can be off by a larger one. A member with unlike atoms of an element gives the sort that its note names. Unless the quantity names an element, that atom can be of another element from one member to the next, as the one that binds comes first. Outside metals each face has its own zero, its vacuum level, so a change of binding energy between faces includes that of their potentials, and spectra wouldn't show it as it stands. Members can differ in their site and coverage, and their own records have the known errors."], "members": [{"member": "Mo(110), with half a layer of O in threefold hollows (2×1)", "note": "2p3/2 of Cl, bonded to 3 Mo of the surface; its sort is unchecked against measurements", "r²SCAN": 199.08, "RPBE": 199.12, "PBEsol": 199.17}, {"member": "Ru(0001), with a quarter layer of O in hcp hollows (2×2)", "note": "2p3/2 of Cl, bonded to 3 Ru of the surface; its sort is unchecked against measurements", "r²SCAN": 198.53, "RPBE": 198.61, "PBEsol": 198.68}, {"member": "Ir(111), with a quarter layer of O in fcc hollows (2×2)", "note": "2p3/2 of Cl, bonded to Ir of the surface; its sort is unchecked against measurements", "r²SCAN": 197.15, "RPBE": 197.28, "PBEsol": 197.34}], "agreement": {"margin": 0.1, "all methods": {"on_each_member's_sign": {"agree": 3, "disagree": 0}, "on_each_pair's_order": {"agree": 3, "disagree": 0}}, "RPBE against r²SCAN": {"on_each_member's_sign": {"agree": 3, "disagree": 0}, "on_each_pair's_order": {"agree": 3, "disagree": 0}, "mean_difference": 0.0833, "mean_absolute_difference_as_percent_of_the_mean_size": 0.0, "mean_absolute_difference_in_changes_between_members_as_percent_of_their_mean_size": 4.7}, "PBEsol against r²SCAN": {"on_each_member's_sign": {"agree": 3, "disagree": 0}, "on_each_pair's_order": {"agree": 3, "disagree": 0}, "mean_difference": 0.143, "mean_absolute_difference_as_percent_of_the_mean_size": 0.1, "mean_absolute_difference_in_changes_between_members_as_percent_of_their_mean_size": 5.2}}}, {"quantity": "shift from free SiH2Cl2's Cl bonded to Si, in eV", "methods_and_checks": ["Plane-wave PAW DFT in VASP 6.6.1, as the difference of total energies with and without a core hole, corrected on a surface for the hole's periodic images. Each functional takes the same structure, which r²SCAN+rVV10 in our DFT code relaxed, mostly from a learned potential's proposal. Each element's binding energies are tied to one measured line, so the functionals' agreement on their size shows little, and it's their changes between members that test them. The runs have a frozen core, and on our test molecules r²SCAN's 2p shifts of Al, Si, P and S were on average 6 to 7% larger than all-electron PySCF's, by up to 0.6 eV, and some metals' were off by as large a share or more. A small shift whose initial- and final-state parts nearly cancel can be off by a larger one. A member with unlike atoms of an element gives the sort that its note names. Unless the quantity names an element, that atom can be of another element from one member to the next, as the one that binds comes first. Outside metals each face has its own zero, its vacuum level, so a change of binding energy between faces includes that of their potentials, and spectra wouldn't show it as it stands. Members can differ in their site and coverage, and their own records have the known errors."], "members": [{"member": "Mo(110), with half a layer of O in threefold hollows (2×1)", "note": "2p3/2 of Cl, bonded to 3 Mo of the surface; counted from free SiH2Cl2's Cl bonded to Si; its sort is unchecked against measurements", "r²SCAN": -2.28, "RPBE": -2.36, "PBEsol": -2.13}, {"member": "Ru(0001), with a quarter layer of O in hcp hollows (2×2)", "note": "2p3/2 of Cl, bonded to 3 Ru of the surface; counted from free SiH2Cl2's Cl bonded to Si; its sort is unchecked against measurements", "r²SCAN": -2.72, "RPBE": -2.75, "PBEsol": -2.47}, {"member": "Ir(111), with a quarter layer of O in fcc hollows (2×2)", "note": "2p3/2 of Cl, bonded to Ir of the surface; counted from free SiH2Cl2's Cl bonded to Si; its sort is unchecked against measurements", "r²SCAN": -3.59, "RPBE": -3.63, "PBEsol": -3.38}], "agreement": {"margin": 0.1, "all methods": {"on_each_member's_sign": {"agree": 3, "disagree": 0}, "on_each_pair's_order": {"agree": 3, "disagree": 0}}, "RPBE against r²SCAN": {"on_each_member's_sign": {"agree": 3, "disagree": 0}, "on_each_pair's_order": {"agree": 3, "disagree": 0}, "mean_difference": -0.05, "mean_absolute_difference_as_percent_of_the_mean_size": 1.7, "mean_absolute_difference_in_changes_between_members_as_percent_of_their_mean_size": 3.8}, "PBEsol against r²SCAN": {"on_each_member's_sign": {"agree": 3, "disagree": 0}, "on_each_pair's_order": {"agree": 3, "disagree": 0}, "mean_difference": 0.203, "mean_absolute_difference_as_percent_of_the_mean_size": 7.1, "mean_absolute_difference_in_changes_between_members_as_percent_of_their_mean_size": 7.6}}}, {"quantity": "shift from the substrate's own line, of a surface atom that the species has changed, in eV", "methods_and_checks": ["Plane-wave PAW DFT in VASP 6.6.1, as the difference of total energies with and without a core hole, corrected on a surface for the hole's periodic images. Each functional takes the same structure, which r²SCAN+rVV10 in our DFT code relaxed, mostly from a learned potential's proposal. Each element's binding energies are tied to one measured line, so the functionals' agreement on their size shows little, and it's their changes between members that test them. The runs have a frozen core, and on our test molecules r²SCAN's 2p shifts of Al, Si, P and S were on average 6 to 7% larger than all-electron PySCF's, by up to 0.6 eV, and some metals' were off by as large a share or more. A small shift whose initial- and final-state parts nearly cancel can be off by a larger one. A member with unlike atoms of an element gives the sort that its note names. Unless the quantity names an element, that atom can be of another element from one member to the next, as the one that binds comes first. Outside metals each face has its own zero, its vacuum level, so a change of binding energy between faces includes that of their potentials, and spectra wouldn't show it as it stands. Members can differ in their site and coverage, and their own records have the known errors."], "members": [{"member": "Mo(110), with half a layer of O in threefold hollows (2×1)", "note": "3d5/2 of surface Mo bonded to O and 10 Mo, and to Cl of the species; its sort is unchecked against measurements", "r²SCAN": 0.21, "RPBE": 0.16, "PBEsol": 0.16}, {"member": "Ru(0001), with a quarter layer of O in hcp hollows (2×2)", "note": "3d5/2 of surface Ru bonded to H and 9 Ru, and to Si of the species; its sort is unchecked against measurements", "r²SCAN": -0.24, "RPBE": -0.24, "PBEsol": -0.27}, {"member": "Ir(111), with a quarter layer of O in fcc hollows (2×2)", "note": "4f7/2 of surface Ir bonded to 9 Ir, and to Si of the species; its sort is unchecked against measurements", "r²SCAN": -0.25, "RPBE": -0.25, "PBEsol": -0.27}], "agreement": {"margin": 0.1, "all methods": {"on_each_member's_sign": {"agree": 3, "disagree": 0}, "on_each_pair's_order": {"agree": 2, "disagree": 0, "too_close_to_tell": 1}}, "RPBE against r²SCAN": {"on_each_member's_sign": {"agree": 3, "disagree": 0}, "on_each_pair's_order": {"agree": 2, "disagree": 0, "too_close_to_tell": 1}, "mean_difference": -0.0167, "mean_absolute_difference_as_percent_of_the_mean_size": 7.1, "mean_absolute_difference_in_changes_between_members_as_percent_of_their_mean_size": 10.9}, "PBEsol against r²SCAN": {"on_each_member's_sign": {"agree": 3, "disagree": 0}, "on_each_pair's_order": {"agree": 2, "disagree": 0, "too_close_to_tell": 1}, "mean_difference": -0.0333, "mean_absolute_difference_as_percent_of_the_mean_size": 14.3, "mean_absolute_difference_in_changes_between_members_as_percent_of_their_mean_size": 6.5}}}]}